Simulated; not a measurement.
{"formula": "Li3Pt2As", "space_group": "I4_1/amd", "property": "relaxed structure and formation energy", "method": {"name": "r²SCAN", "program": "our DFT code", "known_error": "On alloys and other crystals with few anions or none in our tests, it missed measured formation enthalpies by 0.05 eV per atom and volumes by 1.5% on average. Its competing phases and elements may have used any of our builds. Put on one zero, their energies agreed within 0.13 meV per atom in nine of ten, but about one magnetic run in fifty ended in another state."}, "notes": ["A learned potential took the relaxation's first steps, and DFT finished it. No distortion of lower symmetry was looked for, except any that an order of spins or orbitals brings, so the crystal may be unstable against one.", "The values with spin–orbit coupling rest on a further run, with no atom moved. All the others leave it out. In our tests on six compounds, our DFT code and VASP differed by 0.01 eV per atom on average in the coupling's effect on the formation energy.", "The hull is built from a list of measured and predicted phases of these elements, in the same method. Most of those were relaxed by a learned potential and then loosely by DFT, which in a few left the potential's cell as it was.", "In our tests the cohesive energies of 22 transition metals missed by 0.4 eV per atom on average, and a compound carries its elements' errors in proportion.", "The states at the Fermi level are averaged over about 0.1 eV.", "A label such as Li1 counts that element's sites, in the structure's order.", "The formation energy is relative to bcc Li, fcc Pt and black As (not its usual form).", "Our list of phases has no other structure of this formula, so none was compared."], "values": {"formation_energy_eV_per_atom": -0.732, "energy_above_hull_meV_per_atom": 0, "cohesive_energy_eV_per_atom": 3.89, "band_gap_eV": 0.0, "states_at_fermi_level_per_eV_per_atom": 0.24, "unenhanced_sommerfeld_coefficient_mJ_per_K2_per_mol_of_atoms": 0.57, "density_g_per_cm3": 9.98, "volume_Å3_per_atom": 13.47, "magnetic_order": "none", "formation_energy_with_spin_orbit_eV_per_atom": -0.712, "band_gap_with_spin_orbit_eV": 0.0, "states_at_fermi_level_with_spin_orbit_per_eV_per_atom": 0.25, "dimensions_of_bonding": 3, "is_polar": false, "nearest_neighbours_Å": {"Li–Pt": 2.58, "Pt–As": 2.58, "Li–Li": 2.59}, "neighbours": {"Li1": "4 Pt at 2.58 Å, 4 Li at 2.65 Å and 4 As at 2.77 Å", "Li2": "4 Li (2 at 2.59 and 2 at 2.65 Å), 2 As at 2.65 Å and 6 Pt (2 at 2.66 and 4 at 2.77 Å)", "Pt": "8 Li (2 at 2.58, 2 at 2.66 and 4 at 2.77 Å), 2 As at 2.58 Å and 2 Pt at 2.74 Å", "As": "4 Pt at 2.58 Å and 8 Li (4 at 2.65 and 4 at 2.77 Å) [AsPt₄Li₈ cuboctahedron]"}, "lowest_mixture_of_other_formulas": [{"formula": "Li3Pt2As2", "space_group": "Pbcm", "share_of_atoms": 0.467, "formation_energy_eV_per_atom": -0.744, "structure_is_by_analogy": true}, {"formula": "LiPt", "space_group": "P-6m2", "share_of_atoms": 0.4, "formation_energy_eV_per_atom": -0.641, "structure_is_from": "the Materials Project"}, {"formula": "Li3As", "space_group": "P6_3/mmc", "share_of_atoms": 0.133, "formation_energy_eV_per_atom": -0.823, "structure_is_from": "the Materials Project"}], "energy_above_that_mixture_meV_per_atom": -19}, "structure": {"origin_choice": 2, "cell": {"a": 3.917, "c": 21.072}, "sites": [["Li", "4a", 0, 0.75, 0.125], ["Li", "8e", 0, 0.25, 0.0401], ["Pt", "8e", 0, 0.25, 0.2046], ["As", "4b", 0, 0.25, 0.375]], "relaxed_in": "r²SCAN", "before_relaxation": {"source": "a guess, made by putting other elements into another crystal's structure, and relaxing or resizing it with learned potentials", "space_group": "I4_1/amd", "origin_choice": 2, "cell": {"a": 3.948, "c": 20.675}, "sites": [["Li", "4a", 0, 0.75, 0.125], ["Li", "8e", 0, 0.25, 0.0401], ["Pt", "8e", 0, 0.25, 0.2038], ["As", "4b", 0, 0.25, 0.375]]}}, "notes_on_the_results": {"notes": ["Through its 4 As, Li1 shares edges with 8 Li, and corners with 12 Li (Li–As–Li 121 to 180°). Through its 2 As, Li2 shares edges with 2 Li, and corners with 10 Li (Li–As–Li 95 to 121°). That count leaves out Pt.", "The relaxed crystal is itself among the listed phases, one built by analogy with a form of Li₃Pt₂Ge.", "No lower state came from starting with parallel or opposed spins.", "Its electrons could fill whole bands, but these overlap the next by at least 1.25 eV."]}, "run_times": {"relaxation_and_ground_state": ["The learned potential PET-MAD, first guess at the structure, which DFT may not use (12 atoms): 9 s on 4 vCPUs (AMD EPYC).", "Our DFT code, r²SCAN single point, 8 runs (12 atoms): from 9 s (243 k-points, light settings) to 21 s (243 k-points, spin-polarised, light settings) on 4 vCPUs (Intel Xeon), summing to 2.0 min.", "Our DFT code, r²SCAN single point, 4 runs (24 atoms, 100 k-points, spin-polarised, light settings): 17 to 33 s each on 16 vCPUs (Intel Xeon), summing to 89 s.", "Our DFT code, r²SCAN relaxation, 2 runs (12 atoms): 13 s (256 k-points, 7 steps) and 13 s (675 k-points, 4 steps) on 16 vCPUs (Intel Xeon).", "Our DFT code, r²SCAN single point with band energies (12 atoms, 288 k-points, bands at 157 k-points): 13 s on 16 vCPUs (Intel Xeon).", "Our DFT code, r²SCAN single point with density of states (12 atoms, 144 k-points, 1,152-point k-mesh for the density of states): 26 s on 4 vCPUs (Intel Xeon).", "Our DFT code, r²SCAN+SOC single point with density of states (12 atoms, 144 k-points, 1,152-point k-mesh for the density of states): 19 s on 16 vCPUs (Intel Xeon).", "Together these used 50 vCPU-minutes."]}}